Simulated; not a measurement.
{"formula": "Bi2Mo3O12", "space_group": "P2_1/c", "property": "relaxed structure and ground state", "method": {"name": "MS2", "program": "VASP 6.6.1", "in_general": "The crystal is relaxed with density functional theory in VASP, a plane-wave PAW code, using MS2, a meta-GGA functional, with spin. DFT starts from a learned potential's guess (PET-MAD or PET-OMat) where that lies near the starting structure, and from the starting structure too where the guess goes far. A few collinear magnetic orders are tried wherever a moment survives, and the relaxation keeps the starting symmetry unless such an order lowers it. All this is at 0 K, for perfectly ordered crystals, without zero-point energy, spin–orbit coupling, a Hubbard U or long-range dispersion forces. VASP gives the energies, forces and stresses, and our own optimiser moves the atoms and the cell, with the stress corrected for the finite cutoff. In our tests, runs on one structure settled in states up to 0.17 eV per atom apart, and volumes were up to 8% too small.", "caveats": ["Spin–orbit coupling, which is left out, may narrow this gap. In our tests on 266 insulators with bismuth, pooled over methods from PBE and r²SCAN to hybrids and G₀W₀, it took 0.45 eV off the gap in the median, and up to 1.7."]}, "caution": "Some of these results are doubtful; see the notes after them.", "values": {"volume_Å3_per_atom": 14.0, "density_g_per_cm3": 6.26, "formation_energy_eV_per_atom": -1.776, "band_gap_eV": 2.64, "least_direct_gap_eV": 2.67, "magnetic_order": "none"}, "structure": {"cell": {"a": 7.702, "b": 11.418, "c": 11.881, "beta": 114.35}, "sites": [["Bi", "4e", 0.0902, 0.1297, 0.4203], ["Bi", "4e", 0.2609, 0.6319, 0.7575], ["Mo", "4e", 0.0457, 0.6142, 0.4192], ["Mo", "4e", 0.2602, 0.1327, 0.7986], ["Mo", "4e", 0.4244, 0.6503, 0.1071], ["O", "4e", 0.0445, 0.2089, 0.8001], ["O", "4e", 0.0598, 0.0524, 0.2391], ["O", "4e", 0.1258, 0.2112, 0.0768], ["O", "4e", 0.1378, 0.5476, 0.5766], ["O", "4e", 0.1553, 0.0591, 0.6568], ["O", "4e", 0.2209, 0.6959, 0.1479], ["O", "4e", 0.2335, 0.7053, 0.4312], ["O", "4e", 0.2979, 0.5603, 0.9775], ["O", "4e", 0.3053, 0.0282, 0.9089], ["O", "4e", 0.3747, 0.2088, 0.4282], ["O", "4e", 0.457, 0.0494, 0.2801], ["O", "4e", 0.4874, 0.1865, 0.7943]], "relaxed_in": "MS2", "starting_structure": "a calculated one from the Materials Project", "before_relaxation": {"space_group": "P2_1/c", "cell": {"a": 7.695, "b": 11.408, "c": 11.848, "beta": 114.31}, "sites": [["Bi", "4e", 0.093, 0.1293, 0.4224], ["Bi", "4e", 0.2611, 0.6328, 0.7582], ["Mo", "4e", 0.0477, 0.6154, 0.4189], ["Mo", "4e", 0.2594, 0.1318, 0.7952], ["Mo", "4e", 0.4239, 0.6484, 0.1069], ["O", "4e", 0.0471, 0.2075, 0.8012], ["O", "4e", 0.059, 0.0517, 0.2384], ["O", "4e", 0.1244, 0.2119, 0.0769], ["O", "4e", 0.1421, 0.5485, 0.5752], ["O", "4e", 0.1526, 0.0575, 0.6535], ["O", "4e", 0.22, 0.6961, 0.1464], ["O", "4e", 0.2328, 0.7074, 0.4279], ["O", "4e", 0.297, 0.5578, 0.9777], ["O", "4e", 0.3105, 0.0272, 0.9056], ["O", "4e", 0.3785, 0.2068, 0.4307], ["O", "4e", 0.4579, 0.0479, 0.2802], ["O", "4e", 0.4831, 0.1889, 0.7897]]}}, "notes_on_the_results": {"notes": ["Relaxed Bi₂Mo₃O₁₂: space group P2_1/c, 68 atoms in the primitive cell, 14.00 Å³ per atom, 6.26 g/cm³", "Neighbours: Bi1 and Bi2 have 8 O at 2.18 to 2.85 Å. Mo1, Mo2 and Mo3 have 5 O (4 at 1.70 to 1.90 and 1 at 2.16 to 2.34 Å) [more O from 2.59 Å]. O1 and O6 have 1 Mo at 1.88 to 1.90 Å and 2 Bi at 2.27 to 2.33 Å. O2 has 1 Mo at 1.85 Å and 2 Bi at 2.25 and 2.57 Å. O3 and O11 have 1 Mo at 1.72 to 1.74 Å and 1 Bi at 2.51 to 2.53 Å (Mo–O–Bi 129 to 138°). O4, O10 and O12 have 2 Mo (1 at 1.87 to 1.88 and 1 at 2.16 to 2.34 Å) and 1 Bi at 2.18 to 2.35 Å. O5 and O8 have 1 Mo at 1.75 to 1.77 Å and 2 Bi at 2.61 to 2.76 Å. O7 has 1 Mo at 1.74 Å and 1 Bi at 2.85 Å (Mo–O–Bi 130°). O9 has 1 Mo at 1.70 Å. The shortest Mo–Mo distance is 3.32 Å, Bi–Mo 3.57 Å and Bi–Bi 3.80 Å.", "DFT ends in this structure from the starting structure. From a learned potential's guess it ends with 60 of the 68 atoms over 0.15 Å from their places here, by up to 0.59 Å for O, in a cell that is strained by up to 6%. That is 117 meV lower for all 68 atoms together, though on another k-mesh.", "Formation energy: −1.776 eV per atom, from rhombohedral Bi (space group R-3m), bcc Mo (space group Im-3m) and O₂ molecules.", "Magnetism: no moments survive from a start with parallel spins.", "Band gap (MS2): 2.64 eV, indirect, from a point near k = (0.12, 0, 0.38) to Γ. At their nearest, the two edges' k-points lie 0.28 Å⁻¹ apart. The least direct gap is 2.67 eV, at a point near k = (0.09, 0, 0.32). Spin–orbit coupling, which is left out, may narrow this gap. In our tests on 266 insulators with bismuth, pooled over methods from PBE and r²SCAN to hybrids and G₀W₀, it took 0.45 eV off the gap in the median, and up to 1.7. Here k is in the reciprocal axes of the conventional cell."]}, "run_times": {"this_calculation": ["The learned potential PET-MAD, first guess at the structure, which DFT may not use (68 atoms): 33 s on 4 vCPUs (AMD EPYC).", "VASP, MS2 single point, 4 runs (68 atoms): from 19 min (6 k-points, spin-polarised, light settings) to 50 min (24 k-points) on 16 vCPUs, summing to 2.2 h.", "The learned potential PET-OMat, finite-difference Hessian to precondition DFT's relaxation, 3 runs (68 atoms): 22 to 24 s each on 4 vCPUs (AMD EPYC), summing to 70 s.", "VASP, MS2 relaxation, 3 runs (68 atoms): from 29 min (4 k-points, 4 steps) to 50 min (6 k-points, 4 steps) on 16 vCPUs, summing to 1.9 h.", "VASP, MS2 single point with band energies (68 atoms, 12 k-points, bands at 95 k-points): 3.8 h on 16 vCPUs (Intel Xeon).", "Together these used 125 vCPU-hours."]}}